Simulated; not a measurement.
{"formula": "K2CeThTe4", "space_group": "P2/m", "property": "band gap", "method": {"name": "HSE06, without phonons or spin–orbit coupling", "program": "dft", "known_error": "In our tests HSE06 left no gap in two magnets that are measured to have one of about 1 eV or more."}, "notes": ["The calculation keeps the crystal's symmetry, so it could miss a gap that needs orbitals or charges to order, or atoms to pair.", "The remaining notes are on the crystal's structure and ground state.", "r²SCAN leaves the 4f electron of trivalent Ce at the Fermi level, which can make an insulator a metal. A partly filled 4f shell has several states in r²SCAN, and a calculation can end in one that is up to 0.1 eV per atom above the lowest.", "r²SCAN+rVV10 can give a metal moments that are too large, or that the real one lacks, and can choose the wrong order."], "caution": "Some of these results are doubtful; see the notes after them.", "structure": {"cell": {"a": 7.923, "b": 4.551, "c": 8.576, "beta": 107.74}, "sites": [["K", "1a", 0, 0, 0], ["K", "1e", 0.5, 0.5, 0], ["Ce", "1f", 0, 0.5, 0.5], ["Th", "1g", 0.5, 0, 0.5], ["Te", "2m", 0.2464, 0, 0.7222], ["Te", "2n", 0.2638, 0.5, 0.2781]], "relaxed_in": "r²SCAN+rVV10", "starting_structure": "a calculated one from the Alexandria database"}, "values": {"band_gap_eV": 0.0}, "ground_state": {"method": "r²SCAN+rVV10", "program": "dft", "energy_above_hull_meV_per_atom": 25, "band_gap_eV": 0.0, "band_gap_with_spin_orbit_eV": 0.0, "magnetic_order": "antiferromagnetic", "kind_of_order_is_decided_in_this_method": false}, "notes_on_the_results": {"notes": ["HSE06's state is the lower of two that were found with the d or f orbitals filled differently, by 1 meV per atom.", "The remaining notes are on the crystal's structure and ground state.", "The magnetic order is undecided, since the lowest states are too close to rank with confidence."]}, "run_times": {"this_property": ["HSE06 single point with band energies, 2 runs (16 atoms, 30 k-points, bands at 12 k-points, spin-polarised): 30 min to 3.0 h each on 32 vCPUs (Intel Xeon).", "PBEsol+U single point, 2 runs (16 atoms, 6 k-points, spin-polarised): 41 s to 5.0 min each on 4 vCPUs (Intel Xeon).", "PBEsol+U search for the lowest filling of the orbitals (16 atoms, 6 k-points, spin-polarised, light settings): 2.2 min on 4 vCPUs (Intel Xeon).", "Together these used 114 vCPU-hours."]}}